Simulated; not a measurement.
{"formula": "Ti3CS3", "space_group": "P2_1/m", "property": "optical response and colour of a metal", "method": {"name": "r²SCAN", "program": "dft", "known_error": "In our tests on 21 metals, its reflectance near 633 nm missed the measured one by 4 percentage points in the median, but by 19 to 28 in copper, TiN and AuAl₂, and in an earlier test by 38 in VN."}, "notes": ["The spectrum is that of independent particles, without local fields or spin–orbit coupling. The free electrons' damping isn't calculated, but taken as 0.1 eV. The transitions between bands are smeared by 0.1 eV, and their lifetimes, which would smooth peaks and dips, are left out.", "A reflectance is a flat surface's at normal incidence, and the colour is that of its mirror reflection in daylight. They and ε are means over polarisations. The film is free-standing and has that mean ε, and the sunlight is AM1.5G. The sphere is far smaller than the wavelength, and a value for a range is a mean over photon energy. The dip is the lowest clear local minimum from 390 to 750 nm, and its place is only rough.", "The lowest plasmon is taken as the first energy at which ε₁ rises through zero with an ε₂ under 2, or under 5 if that zero is sharp. The strongest peak of energy loss can lie far higher. Over 8 eV ε₁ often grazes zero, so the plasmon can be many eV wide, and another zero could have counted. Its energy hasn't been tested against measurement."], "values": {"unscreened_plasma_energy_of_free_electrons_eV": 1.97, "least_unscreened_plasma_energy_over_polarisations_eV": 0.78, "polarisation_of_plasmon_and_onset": "in the direction in which the crystal conducts best", "lowest_plasmon_eV": 21.42, "interband_onset_eV": null, "reflectance_percent": {"450 nm": 31, "550 nm": 38, "633 nm": 42, "650 nm": 42}, "permittivity_at_633_nm": {"ε1": 6.0, "ε2": 13}, "dip_in_reflectance": {"wavelength_nm": 420, "reflectance_percent": 31}, "interband_ε2": {"0.5 eV": 10, "0.75 eV": 11, "1 eV": 20, "1.25 eV": 19, "1.5 eV": 14, "2 eV": 13, "3 eV": 7.6, "5 eV": 11}, "colour_CIELAB": {"L*": 68, "a*": 1, "b*": 9, "C*": 9}, "sunlight_absorbed_by_an_opaque_piece_percent": 56, "daylight_through_a_10_nm_film_percent": 38, "width_of_hyperbolic_range_eV": 0.49, "absorption_of_a_small_sphere_in_water_um2_per_um3": {"400 to 700 nm": 15, "700 to 1350 nm": 6.0}, "mean_interband_ε2_from_800_to_2500_nm": 15}, "structure": {"cell": {"a": 6.842, "b": 3.29, "c": 9.484, "beta": 90.79}, "sites": [["Ti", "2e", 0.1, 0.25, 0.3895], ["Ti", "2e", 0.119, 0.25, 0.8446], ["Ti", "2e", 0.6763, 0.25, 0.3777], ["C", "2e", 0.1181, 0.25, 0.6215], ["S", "2e", 0.1318, 0.25, 0.1281], ["S", "2e", 0.6225, 0.25, 0.6259], ["S", "2e", 0.6308, 0.25, 0.1306]], "relaxed_in": "r²SCAN", "starting_structure": "a calculated one from the Alexandria database"}, "ground_state": {"method": "r²SCAN", "program": "dft", "energy_above_hull_meV_per_atom": 50, "magnetic_order": "none"}, "notes_on_the_results": {"notes": ["The free electrons' plasma energy is 1.97 eV (3.1 along b, 1.1 at 13° from c and 0.8 at 12° from a). The plasmon is given for light polarised in the direction in which the crystal conducts best. That polarisation's ε₁ first rises through zero at 0.91 eV, but with an ε₂ of 10 that is too damped to count as a plasmon. The lowest zero that is sharp, or has little loss, is the plasmon at 21.42 eV.", "Up to 8 eV, the mean ε₂ of the transitions between bands has local peaks of 21 at 1.1 eV and 12 at 4.7 eV. For light polarised in the direction in which the crystal conducts best, the ε₂ of the transitions between bands is already over 1 at 0.3 eV, the lowest energy that is looked at, so no onset is given. A clear window, in which it stays under 1 just above the plasmon, is looked for only where the plasmon lies under 5 eV.", "At 633 nm, by axis, ε is 1.1 + 7.7i at 36° from c, 4.5 + 13i along b and 12 + 19i at 35° from a. Depending on the polarisation, the reflectance runs from 35 to 48%, a contrast of 12 points by the unrounded values.", "The absorption of a small sphere of it in water has no strong, clear peak between 0.5 and 5 eV, but rises to 42 μm² per μm³ by 5 eV. The sphere's plasmon needs ε₁ near −3.5 and a small ε₂.", "From 0.3 eV, the lowest energy that is looked at, to 0.79 eV the crystal is hyperbolic: ε₁ is negative for one polarisation and positive for another, and in both larger in size than ε₂. The loss matters least at 0.60 eV, where ε is −34 + 13i along b and 16 + 4.0i at 27° from a. Its upper end is set by the negative ε₁, and just beyond it ε is −7.6 + 8.2i along b."]}, "run_times": {"this_property": ["r²SCAN single point with independent-particle optics (14 atoms, 280 k-points, 140-point k-mesh for the optics, 154 bands, k·p interpolation between the k-points): 41 s on 16 vCPUs (AMD EPYC)."]}}